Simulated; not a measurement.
{"title": "On α-AlF₃(01-12) at its fivefold site, one Al atom takes 3 dmae in exchange for the surface's halide", "sort": "ligand exchange", "process": "A model of a step in thermal atomic layer etching. Materials and reagents are varied systematically, so this pair needn't be a known or workable etch.", "surface": "α-AlF₃(01-12) at its fivefold site. The reacting atom is one of the top Al atoms, chosen for its low coordination. It starts with 5 F as neighbours, of which no F is terminal.", "notation": "Each energy is that of its equation's right side less the left, so it's negative where energy is released. What isn't in square brackets is a gas. dmae is 2-dimethylaminoethoxide.", "series": [{"series": "On fluorides and fluorinated surfaces, a metal atom takes 3 dmae in exchange for the surface's halide", "what_changes": "the surface", "here": "α-AlF₃(01-12) at its fivefold site"}, {"series": "On surfaces of AlF₃, a metal atom takes 3 dmae in exchange for the surface's halide", "what_changes": "the face or the site", "here": "α-AlF₃(01-12) at its fivefold site"}, {"series": "On α-AlF₃(01-12) at its fivefold site, one Al atom takes 3 of an anionic ligand in exchange for the surface's halide", "what_changes": "the ligand", "here": "dmae"}, {"series": "On α-AlF₃(01-12) at its fivefold site, one Al atom takes one dmae after another", "what_changes": "their number", "here": 3}, {"series": "On fluorides and fluorinated surfaces, a metal atom takes as many dmae as its valence", "what_changes": "the surface", "here": "α-AlF₃(01-12) at its fivefold site"}], "method": {"slab": "The slab was cut from the crystal, at r²SCAN+rVV10's lattice, as a stoichiometric and nonpolar one whose ending the learned potential PET-MAD chose. Both its sides were relaxed in r²SCAN+rVV10 before its lowest atoms were held. For this record DFT relaxed all but the 56 held atoms of the slab's 192 (Al₄₈F₁₄₄), in a periodic cell of 13.87 by 13.87 Å at 88° (1.92 nm²) that is 30 Å high.", "dft": "Plane-wave PAW DFT in our DFT code, with a cutoff of 570 eV (around which the plane waves fade out), the Γ point alone, Gaussian smearing of 0.02 eV and a dipole correction. Each gas is one molecule in a box, at the same cutoff. Structures were converged on r²SCAN+rVV10's own forces, to 0.03 eV/Å unless a doubt says otherwise, by our optimiser, in which a learned potential only chooses the next point. Each energy is then a single point with a search for lower electronic states, magnetic ones included. The values in HSE06-D3(BJ), rev-vdW-DF2, RPBE and ωB97M-V are such single points on r²SCAN+rVV10's structures, and not those methods' own minima or saddles. RPBE has no dispersion term, so can put a state that dispersion binds, as it does a large adsorbed molecule, far too high.", "search": "Each changed surface was searched with the potential PET-MAD-S 1.6, learned from r²SCAN without spin, with D3(BJ) added, in 480 to 624 relaxations from random starts, short hot dynamics, ligands placed anew and hops of anions. Only forms in which every ligand is whole and bonded to the reacting atom, and no other metal atom has moved by over 1.6 Å, were counted. Those counts include a deeper search, from new starts and with more moves of anions, for the surface with 2 dmae on its Al atom and 2 F fewer, the surface with 3 dmae on its Al atom and 3 F fewer and the surface without its Al atom and 3 F. The vacancy was also searched without the limit on moves. More starts were then made from these states' forms and their relatives' (with other ligands, or more or fewer, on this slab or a like one), and most were first relaxed and ranked with a second learned potential. Such a start led DFT to the given form of [the surface with 2 dmae on its Al atom and 2 F fewer] and [the surface without its Al atom and 3 F, with its other metal atoms free to change sites]. This record's counts and times leave out that ranking, and the starts that weren't kept. Molecules' shapes and spins were searched with the learned potential OrbMol-v2. DFT relaxed the lowest one or few of each, and its own lowest is given. A lower form may exist.", "crystal": "The bulk crystal is AlF₃ in the space group R-3c, relaxed in r²SCAN+rVV10, with a 5×5×5 mesh of k-points."}, "known_errors": ["This sort missed our check against the temperatures at which chlorosilanes and TiCl₄ begin to etch fluoride powders, which tests only an order. Over 17 cases, the energy of an atom's whole removal from one flat face in r²SCAN+rVV10 put 28 of 38 like pairs (74%) in the measured order, where the mark was 75% and chance gives 50%. Those cases rest on seven slabs, and no other ligand or sort of surface was tested.", "A search with twice the effort and another seed led DFT to a form of one of the changed surfaces over 0.1 eV lower in 11 of 46 repeated cases (by up to 1.33 eV). Those repeats were made without any deeper search. On halides, slabs with 1.5 to 2.1 times the atoms changed 12 cases' energies by 0.076 eV on average (2.1% of their mean size), and by at most 0.22. VASP, on the same structures and where it found the same total moments, changed 26 cases' energies by 0.035 eV on average (1.3% of their mean size), and by at most 0.18. A finer k-mesh changed 24 cases' energies by 0.007 eV on average (0.2% of their mean size), and by at most 0.08.", "With two or more ligands on the atom, one search alone can miss a far lower form. ", "Molecules and crystals passed our check of the changes between like cases, against measured or tabulated enthalpies, which include the vibrations that these energies lack. r²SCAN+rVV10's mean errors, with their shares of the enthalpies' mean size, were 0.17 eV (5%) for 19 sublimations of halides, 0.10 eV (9%) for 13 gaseous dimers and adducts, 0.31 eV (33%) for 9 gas reactions that each exchange two to four F for Cl (half of it from InF₃ alone) and 0.33 eV (35%) for 4 reactions that form gaseous acetylacetonates. In the first two groups its values mostly lie above the enthalpies. On r²SCAN+rVV10's structures the four shares were 4, 8, 50 and 52% in HSE06-D3(BJ); 11, 10, 39 and 46% in rev-vdW-DF2; 43, 42, 41 and 53% in RPBE; 4, 5, 35 and 24% in ωB97M-V.", "Energies are electronic ones, extrapolated to no smearing, with no zero-point, thermal or entropy terms and no spin–orbit coupling. They hold for this slab and coverage, and the slab's size wasn't varied for this case.", "These are differences between minima. No barrier was calculated, nor any decomposition of the ligands, and each gas is the one written molecule, though some would condense or form larger ones."], "doubts": ["Some of these results are doubtful; see the notes after them."], "values": [{"quantity": "energy to take up the last ligand from its acid", "definition": "[the surface with 2 dmae on its Al atom and 2 F fewer] + Hdmae → [the surface with 3 dmae on its Al atom and 3 F fewer] + HF", "eV": {"r²SCAN+rVV10": 0.32, "HSE06-D3(BJ)": 0.47, "rev-vdW-DF2": 0.53, "RPBE": 2.24, "ωB97M-V": 0.21}, "agreement": "The 4 methods with dispersion agree on the sign, and span 0.32 eV, or 100% of r²SCAN+rVV10's value. RPBE, without dispersion, has the same sign as r²SCAN+rVV10."}, {"quantity": "energy for the atom to leave with its ligands", "definition": "[the surface with 3 dmae on its Al atom and 3 F fewer] → [the surface without its Al atom and 3 F] + Al(dmae)₃", "eV": {"r²SCAN+rVV10": 6.73, "HSE06-D3(BJ)": 5.93, "rev-vdW-DF2": 5.41, "RPBE": 0.59, "ωB97M-V": 6.7}, "agreement": "The 4 methods with dispersion agree on the sign, and span 1.32 eV, or 20% of r²SCAN+rVV10's value. RPBE, without dispersion, has the same sign as r²SCAN+rVV10."}, {"quantity": "energy for the atom to leave as its plain halide", "definition": "[the starting surface] → [the surface without its Al atom and 3 F] + AlF₃", "eV": {"r²SCAN+rVV10": 5.7, "HSE06-D3(BJ)": 5.23, "rev-vdW-DF2": 4.76, "RPBE": 3.24, "ωB97M-V": 5.46}, "agreement": "The 4 methods with dispersion agree on the sign, and span 0.94 eV, or 16% of r²SCAN+rVV10's value. RPBE, without dispersion, has the same sign as r²SCAN+rVV10."}, {"quantity": "energy of the whole removal from this site", "definition": "[the starting surface] + 3 Hdmae → [the surface without its Al atom and 3 F] + Al(dmae)₃ + 3 HF", "eV": {"r²SCAN+rVV10": 5.46, "HSE06-D3(BJ)": 5.03, "rev-vdW-DF2": 4.67, "RPBE": 4.19, "ωB97M-V": 5.16}, "agreement": "The 4 methods with dispersion agree on the sign, and span 0.79 eV, or 14% of r²SCAN+rVV10's value. RPBE, without dispersion, has the same sign as r²SCAN+rVV10."}, {"quantity": "energy of the vacancy's healing", "definition": "[the surface without its Al atom and 3 F] → [the surface without its Al atom and 3 F, with its other metal atoms free to change sites]", "eV": {"r²SCAN+rVV10": -0.71, "HSE06-D3(BJ)": -0.54, "rev-vdW-DF2": -0.72, "RPBE": -0.78, "ωB97M-V": -0.74}, "agreement": "The 4 methods with dispersion agree on the sign, and span 0.20 eV, or 28% of r²SCAN+rVV10's value. RPBE, without dispersion, has the same sign as r²SCAN+rVV10."}, {"quantity": "energy of the whole removal from the bulk crystal", "definition": "[one Al atom's share of the bulk crystal] + 3 Hdmae → Al(dmae)₃ + 3 HF", "eV": {"r²SCAN+rVV10": 3.2, "HSE06-D3(BJ)": 2.94, "rev-vdW-DF2": 2.74, "RPBE": 2.77, "ωB97M-V": 2.95}, "agreement": "The 4 methods with dispersion agree on the sign, and span 0.46 eV, or 14% of r²SCAN+rVV10's value. RPBE, without dispersion, has the same sign as r²SCAN+rVV10."}], "notes": ["With 2 dmae, 1 of the surface's own F has gone to a new site, and that state's energy includes this, on which the methods can differ much.", "In the search for the surface with 3 dmae on its Al atom and 3 F fewer, the learned potential met a form 0.90 eV below its own lowest, in which a ligand was no longer bonded to the reacting atom, and which DFT didn't calculate. That form was passed over, so the state may be metastable.", "With 3 dmae, 2 of the surface's own F have gone to new sites, and that state's energy includes this, on which the methods can differ much.", "The energies of leaving and removal are to the vacancy at the atom's own site. Adding the energy of healing gives them once its neighbours have moved."], "states": {"about": "All of these are r²SCAN+rVV10's, unless a key names another method. An atom's number is its place in the cell, and a bonded neighbour is any atom within about 1.3 times the sum of the covalent radii. A slab's gap and edges are those of the whole thin slab at its k-points, surface states and underside included, so they aren't the material's own. Where a molecule has no bound empty level, its LUMO is a state of its box. The dipole is the whole cell's, and is positive where its positive end is on top. Numbers differ from state to state. Positions are those of the reacting atom, its ligands and their bonded neighbours, or of the atoms around a vacancy, with the vacuum along +z.", "each": [{"state": "the starting surface", "formula": "Al₄₈F₁₄₄", "bonded_neighbours_Å": {"Al16": "F102 1.73, F103 1.75, F101 1.76, F100 1.76, F104 1.76"}, "bonds_that_tie_it_to_the_surface_Å": {"Al16": [1.73, 1.75, 1.76, 1.76, 1.76]}, "bader_charges_e": {"Al16": 2.66}, "gap_eV": {"r²SCAN+rVV10": 6.76, "HSE06-D3(BJ)": 8.2}, "band_edges_from_the_vacuum_eV": {"r²SCAN+rVV10": {"highest_filled": -10.18, "lowest_empty": -3.42}, "HSE06-D3(BJ)": {"highest_filled": -11.37, "lowest_empty": -3.17}}, "dipole_e_Å": 0.0, "positions_Å": "Al16 10.92 3.88 14.53; F100 12.66 4.09 14.42; F101 10.80 5.52 15.13; F102 10.51 4.20 12.88; F103 9.29 3.56 15.10; F104 11.20 2.14 14.41"}, {"state": "the surface with 2 dmae on its Al atom and 2 F fewer", "formula": "Al₄₈C₈H₂₀N₂O₂F₁₄₂", "other_starts_relaxed_by_dft_lie_higher_by_eV": [0.18, 0.32, 0.62, 0.69, 0.75], "bonded_neighbours_Å": {"Al16": "F101 1.75, F100 1.79, F102 1.82, O191 1.86, O207 1.88, C208 2.55"}, "bonds_that_tie_it_to_the_surface_Å": {"Al16": [1.75, 1.79, 1.82]}, "ligands'_bonds_to_metal_atoms_Å": ["dmae: O191–Al15 1.93, O191–Al16 1.86, N194–Al31 2.12", "dmae: O207–Al16 1.88, O207–Al18 1.93, N210–Al18 2.05"], "rise_from_its_starting_place_Å": 0.15, "bader_charges_e": {"Al16": 2.63, "O191": -1.41, "N194": -1.16, "O207": -1.39, "N210": -1.19, "sum over the ligands": -1.56}, "gap_eV": {"r²SCAN+rVV10": 6.44, "HSE06-D3(BJ)": 7.67}, "dipole_e_Å": 2.1}, {"state": "the surface with 3 dmae on its Al atom and 3 F fewer", "formula": "Al₄₈C₁₂H₃₀N₃O₃F₁₄₁", "other_starts_relaxed_by_dft_lie_higher_by_eV": [0.31, 0.78, 0.9, 0.95, 0.99], "bonded_neighbours_Å": {"Al16": "F100 1.75, F101 1.82, O206 1.86, O190 1.88, O222 1.93"}, "bonds_that_tie_it_to_the_surface_Å": {"Al16": [1.75, 1.82]}, "ligands'_bonds_to_metal_atoms_Å": ["dmae: O190–Al16 1.88, O190–Al36 1.91, N193–Al17 2.09", "dmae: O206–Al16 1.86, O206–Al45 1.96, N209–Al45 2.10", "dmae: O222–Al15 1.88, O222–Al16 1.93, N225–Al15 2.13"], "rise_from_its_starting_place_Å": 0.26, "bader_charges_e": {"Al16": 2.62, "O190": -1.4, "N193": -1.16, "O206": -1.39, "N209": -1.19, "O222": -1.4, "N225": -1.18, "sum over the ligands": -2.38}, "gap_eV": {"r²SCAN+rVV10": 6.08, "HSE06-D3(BJ)": 7.28}, "band_edges_from_the_vacuum_eV": {"r²SCAN+rVV10": {"highest_filled": -7.14, "lowest_empty": -1.06}, "HSE06-D3(BJ)": {"highest_filled": -8.11, "lowest_empty": -0.83}}, "dipole_e_Å": 2.71, "positions_Å": "Al15 11.06 7.39 14.89; Al16 10.82 3.88 14.79; Al17 7.37 0.44 14.82; Al36 7.45 3.92 14.86; Al45 14.47 3.73 14.98; F100 10.60 4.23 13.09; F101 11.17 2.15 14.39; O190 9.16 3.38 15.52; C191 9.14 2.68 16.82; C192 7.91 1.92 17.34; N193 7.59 0.52 16.90; C194 8.61 -0.41 17.46; C195 6.32 0.18 17.60; H196 10.01 2.04 16.86; H197 9.24 3.44 17.60; H198 8.12 1.84 18.41; H199 7.01 2.52 17.24; H200 8.34 -1.42 17.16; H201 8.57 -0.35 18.55; H202 9.60 -0.16 17.12; H203 6.06 -0.85 17.37; H204 5.51 0.84 17.28; H205 6.48 0.28 18.67; O206 12.57 4.01 15.40; C207 12.43 3.72 16.81; C208 13.56 4.37 17.56; N209 14.81 3.79 17.04; C210 15.96 4.62 17.50; C211 15.01 2.44 17.65; H212 11.48 4.12 17.18; H213 12.41 2.64 16.96; H214 13.47 4.21 18.64; H215 13.59 5.45 17.35; H216 15.89 4.75 18.58; H217 15.96 5.60 17.03; H218 16.88 4.08 17.29; H219 15.88 1.97 17.20; H220 15.17 2.57 18.72; H221 14.16 1.79 17.47; O222 10.52 5.67 15.45; C223 9.89 5.86 16.72; C224 10.79 6.70 17.58; N225 10.95 8.02 16.92; C226 9.81 8.87 17.35; C227 12.19 8.67 17.42; H228 9.69 4.91 17.20; H229 8.90 6.32 16.60; H230 11.77 6.24 17.65; H231 10.39 6.82 18.59; H232 8.86 8.49 17.00; H233 9.93 9.88 16.97; H234 9.79 8.91 18.44; H235 12.10 8.83 18.50; H236 13.06 8.06 17.21; H237 12.34 9.64 16.94"}, {"state": "Hdmae", "formula": "C₄H₁₁NO", "bonded_neighbours_Å": {"H1": "O2 0.97"}, "bader_charges_e": {"H1": 0.57, "O2": -1.14, "N5": -1.05}}, {"state": "HF", "formula": "HF", "bonded_neighbours_Å": {"H1": "F2 0.92"}, "bader_charges_e": {"H1": 0.72, "F2": -0.72}}, {"state": "the surface without its Al atom and 3 F", "formula": "Al₄₇F₁₄₁", "other_starts_relaxed_by_dft_lie_higher_by_eV": [0.11, 0.18, 0.31], "bonded_neighbours_Å": {"F100": "Al14 1.70", "F101": "Al17 1.64", "Al35": "F176 1.64, F146 1.74, F91 1.78, F103 1.85, F141 1.87", "Al15": "F174 1.64, F98 1.77, F97 1.80, F99 1.82, F137 1.84", "Al17": "F101 1.64, F60 1.76, F114 1.81, F64 1.83, F102 1.83", "Al44": "F179 1.64, F171 1.72, F166 1.77, F167 1.85, F172 1.88", "F99": "Al43 1.78, Al15 1.82", "Al43": "F170 1.73, F168 1.75, F172 1.76, F169 1.77, F99 1.78"}, "gap_eV": {"r²SCAN+rVV10": 6.02, "HSE06-D3(BJ)": 7.42}, "dipole_e_Å": 0.46, "positions_Å": "Al15 11.12 7.30 14.75; Al17 10.87 0.34 14.80; Al35 7.53 3.87 14.70; Al43 14.56 7.33 14.50; Al44 14.53 3.80 14.86; F99 12.89 7.02 15.03; F100 10.51 4.28 12.85; F101 11.01 1.89 15.33"}, {"state": "Al(dmae)₃", "formula": "AlC₁₂H₃₀N₃O₃", "other_starts_relaxed_by_dft_lie_higher_by_eV": [0.07], "bonded_neighbours_Å": {"Al1": "O2 1.74, O34 1.77, O18 1.77, N21 2.10, N37 2.12"}, "bader_charges_e": {"Al1": 2.56, "O2": -1.41, "N5": -1.04, "O18": -1.38, "N21": -1.16, "O34": -1.37, "N37": -1.16}, "homo_lumo_gap_eV": {"r²SCAN+rVV10": 4.89, "HSE06-D3(BJ)": 5.31}, "positions_Å": "Al1 9.04 9.18 12.34; O2 8.98 8.00 11.05; C3 7.96 7.63 10.19; C4 8.42 7.59 8.74; N5 8.62 8.91 8.14; C6 7.36 9.54 7.80; C7 9.48 8.84 6.97; H8 7.61 6.61 10.42; H9 7.07 8.28 10.29; H10 9.38 7.07 8.72; H11 7.70 7.00 8.13; H12 6.72 9.62 8.68; H13 7.54 10.55 7.42; H14 6.81 8.98 7.03; H15 10.44 8.42 7.25; H16 9.04 8.21 6.17; H17 9.64 9.84 6.57; O18 7.66 10.30 12.38; C19 7.73 11.45 11.60; C20 8.91 11.35 10.62; N21 10.04 10.73 11.35; C22 11.07 10.26 10.41; C23 10.63 11.67 12.31; H24 7.83 12.35 12.23; H25 6.80 11.58 11.01; H26 9.19 12.33 10.21; H27 8.67 10.67 9.80; H28 11.83 9.73 10.98; H29 10.60 9.58 9.70; H30 11.53 11.10 9.88; H31 11.44 11.18 12.84; H32 11.00 12.56 11.79; H33 9.88 11.98 13.04; O34 10.46 8.98 13.37; C35 10.45 8.01 14.37; C36 9.20 7.14 14.22; N37 8.08 8.03 13.85; C38 6.92 7.27 13.39; C39 7.69 8.90 14.97; H40 11.33 7.36 14.30; H41 10.48 8.47 15.37; H42 8.96 6.58 15.14; H43 9.33 6.44 13.40; H44 6.48 6.68 14.21; H45 7.22 6.60 12.59; H46 6.17 7.96 13.01; H47 6.88 9.55 14.64; H48 7.37 8.29 15.83; H49 8.53 9.52 15.27"}, {"state": "AlF₃", "formula": "AlF₃", "bonded_neighbours_Å": {"Al1": "F4 1.63, F3 1.63, F2 1.63"}, "bader_charges_e": {"Al1": 2.6, "F4": -0.87}}, {"state": "the surface without its Al atom and 3 F, with its other metal atoms free to change sites", "formula": "Al₄₇F₁₄₁", "other_starts_relaxed_by_dft_lie_higher_by_eV": [0.34, 0.46, 0.76, 0.89], "bonded_neighbours_Å": {"Al44": "F101 1.77, F100 1.78, F99 1.81, F91 1.90, F102 1.93, F142 1.97", "F102": "Al17 1.89, Al44 1.93", "F99": "Al44 1.81, Al15 1.90", "F100": "Al44 1.78, Al14 1.80", "F101": "Al44 1.77, Al35 1.84", "Al35": "F177 1.63, F175 1.81, F104 1.82, F178 1.83, F101 1.84", "Al16": "F136 1.76, F149 1.78, F105 1.80, F178 1.82, F104 1.82, F103 1.83", "Al33": "F171 1.63, F148 1.77, F147 1.80, F172 1.81, F166 1.89"}, "gap_eV": {"r²SCAN+rVV10": 6.68, "HSE06-D3(BJ)": 8.1}, "dipole_e_Å": 0.27}]}, "notes_on_the_results": {"doubts": ["In the surface with 3 dmae on its Al atom and 3 F fewer the ligands come within 2.8 Å of their periodic images, so its energy is that of a crowded layer."]}, "run_times": ["r²SCAN+rVV10 relaxation in our DFT code, with the learned potential PET-MAD choosing the steps, 22 runs (188 to 237 atoms): 57 to 441 s each on 16 vCPUs (AMD EPYC, AMD EPYC 9755, Intel Xeon, Intel Xeon 6975P-C).", "r²SCAN+rVV10 single point in our DFT code, with a search for lower electronic states, 22 runs (188 to 237 atoms): 75 to 393 s each on 16 vCPUs (AMD EPYC, AMD EPYC 9755, Intel Xeon, Intel Xeon 6975P-C).", "search for low forms with the learned potential PET-MAD and D3(BJ), 7 runs (188 to 237 atoms): 4,120 to 11,335 s each on 16 vCPUs (AMD EPYC, Intel Xeon).", "search for low forms with the learned potential PET-MAD and D3(BJ), 3 runs (188 to 192 atoms): 2,976 to 3,801 s each on 32 vCPUs (AMD EPYC).", "rev-vdW-DF2 single point in our DFT code, with a search for lower electronic states, 5 runs (188 to 237 atoms): 57 to 235 s each on 16 vCPUs (AMD EPYC, AMD EPYC 9755).", "RPBE single point in our DFT code, with a search for lower electronic states, 5 runs (188 to 237 atoms): 40 to 166 s each on 16 vCPUs (AMD EPYC, AMD EPYC 9755).", "HSE06-D3(BJ) single point in our DFT code, with a search for lower electronic states, 2 runs (188 to 192 atoms): 16 to 24 s each on one H200.", "ωB97M-V single point in our DFT code, with a search for lower electronic states, 2 runs (188 to 192 atoms): 45 to 52 s each on one H200.", "HSE06-D3(BJ) single point in our DFT code, with a search for lower electronic states, 3 runs (188 to 237 atoms): 22 to 29 s each on one H100.", "ωB97M-V single point in our DFT code, with a search for lower electronic states, 3 runs (188 to 237 atoms): 46 to 64 s each on one H100.", "search for a molecule's low forms with the learned potential OrbMol-v2, 4 runs (2 to 49 atoms): 16 to 427 s each on 8 vCPUs (AMD EPYC).", "r²SCAN+rVV10 relaxation of a molecule in our DFT code, with the learned potential OrbMol-v2 choosing the steps, 5 runs (2 to 49 atoms): 12 to 100 s each on 16 vCPUs (AMD EPYC, Intel Xeon).", "r²SCAN+rVV10 single point of a molecule in our DFT code, with a search for lower electronic states, 3 runs (2 to 17 atoms): 29 to 51 s each on 8 vCPUs (AMD EPYC).", "rev-vdW-DF2 single point of a molecule in our DFT code, with a search for lower electronic states, 3 runs (2 to 17 atoms): 18 to 31 s each on 8 vCPUs (AMD EPYC).", "RPBE single point of a molecule in our DFT code, with a search for lower electronic states, 3 runs (2 to 17 atoms): 9 to 18 s each on 8 vCPUs (AMD EPYC).", "HSE06-D3(BJ) single point of a molecule in our DFT code, with a search for lower electronic states (17 atoms): 17 s on one H200.", "ωB97M-V single point of a molecule in our DFT code, with a search for lower electronic states (17 atoms): 19 s on one H200.", "HSE06-D3(BJ) single point of a molecule in our DFT code, with a search for lower electronic states, 2 runs (2 to 4 atoms): 19 to 20 s each on 8 vCPUs (AMD EPYC).", "ωB97M-V single point of a molecule in our DFT code, with a search for lower electronic states, 2 runs (2 to 4 atoms): 63 to 66 s each on 8 vCPUs (AMD EPYC).", "r²SCAN+rVV10 single point of a molecule in our DFT code, with a search for lower electronic states, 2 runs (49 atoms): 51 to 64 s each on 16 vCPUs (AMD EPYC).", "rev-vdW-DF2 single point of a molecule in our DFT code, with a search for lower electronic states (49 atoms): 60 s on 16 vCPUs (Intel Xeon).", "RPBE single point of a molecule in our DFT code, with a search for lower electronic states (49 atoms): 27 s on 16 vCPUs (AMD EPYC 9R45).", "HSE06-D3(BJ) single point of a molecule in our DFT code, with a search for lower electronic states (49 atoms): 129 s on 16 vCPUs (AMD EPYC).", "ωB97M-V single point of a molecule in our DFT code, with a search for lower electronic states (49 atoms): 201 s on 16 vCPUs (AMD EPYC).", "r²SCAN+rVV10 single point of the bulk crystal in our DFT code, with a search for lower electronic states (8 atoms): 4 s on 16 vCPUs (AMD EPYC).", "rev-vdW-DF2 single point of the bulk crystal in our DFT code, with a search for lower electronic states (8 atoms): 4 s on 16 vCPUs (AMD EPYC).", "RPBE single point of the bulk crystal in our DFT code, with a search for lower electronic states (8 atoms): 3 s on 16 vCPUs (AMD EPYC).", "HSE06-D3(BJ) single point of the bulk crystal in our DFT code, with a search for lower electronic states (8 atoms): 42 s on 16 vCPUs (AMD EPYC).", "ωB97M-V single point of the bulk crystal in our DFT code, with a search for lower electronic states (8 atoms): 23 s on one H200."]}